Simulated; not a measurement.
{"formula": "CaMg3(CO3)4", "space_group": "R32", "property": "point defect", "of": {"defect": "Mn on Mg's site"}, "method": {"name": "HSE06 supercell at one k-point, with the atoms held where r²SCAN left them after a search in PBEsol, and corrected for its size", "program": "VASP 6.6.1, with our DFT code for the band gap and the permittivities, and pydefect 0.10.1 for the correction", "known_error": "Twelve levels of V to Ni in five semiconductors, none an oxide or halide, lay 0.2 eV too near the valence band on average and up to 0.75."}, "notes": ["Charges from +3 to −1 were calculated, in a supercell of 80 atoms whose images lie 9.5 Å apart. There, at one mean-value k-point, away from Γ, VASP relaxed 31 defect structures with PBEsol, and then, with r²SCAN, the best at each charge that the defect held. A relaxation stops, often at its first step in the second functional, once it is predicted to gain under 4 meV more in the first or 8 meV in the second, and that gain is counted. One that runs out of steps may have up to 50 meV left. The size correction (after Kumagai and Oba) uses a static permittivity of 7.8 to 8.5 by axis.", "VASP then ran HSE06 on four of the defect's structures and on the perfect cell, with the atoms held. Those are the states that were stable in r²SCAN or might become so, with any other spin that lay lowest in PBEsol but that neither of the two could hold, and the hybrid hasn't tested any other charge. The valence-band top is the perfect cell's highest level, moved by r²SCAN's step from its k-point to the true top, and the gap of 7.0 eV is HSE06's by our DFT code.", "Only the nearest neighbours are listed, so longer bonds may be left out.", "The remaining notes are on the crystal's structure and ground state.", "The gap in r²SCAN is typically 20 to 30% too narrow, by our tests."], "caution": "Some of these results are doubtful; see the notes after them.", "structure": {"cell": {"a": 9.507, "c": 7.773}, "sites": [["Ca", "3a", 0, 0, 0], ["Mg", "9d", 0.5438, 0, 0], ["C", "3b", 0, 0, 0.5], ["C", "9e", 0.4553, 0, 0.5], ["O", "9e", 0.5909, 0, 0.5], ["O", "9e", 0.8649, 0, 0.5], ["O", "18f", 0.0106, 0.2088, 0.1826]], "relaxed_in": "r²SCAN", "starting_structure": "a measured one from the Crystallography Open Database"}, "values": {"stable_charges": null, "transition_levels": null}, "ground_state": {"method": "r²SCAN", "program": "our DFT code", "energy_above_hull_meV_per_atom": 5, "magnetic_order": "none"}, "notes_on_the_results": {"notes": ["The defect's levels aren't settled, since at a charge of +3 a run didn't finish or didn't settle. The study goes on without counting those runs of the defect, so none of the numbers below is settled. That leaves no calculated state at a charge of +3, though one there may be stable. It may lie far lower, so any formation energy below may be far too high, and any charge beyond those that were calculated is a guess.", "As the Fermi level rises through the gap, the defect's charge goes from +2 to +1, then 0, then −1. (+2/+1) lies 0.21 eV above the valence-band top and 6.83 eV below the conduction-band bottom. (+1/0) lies 1.63 eV above the valence-band top and 5.41 eV below the conduction-band bottom. (0/−1) lies 6.45 eV above the valence-band top and 0.58 eV below the conduction-band bottom.", "Counting from the valence-band top, the study from r²SCAN's energies, in the same gap, has (+2/+1) at 0.91 eV; (+1/0) at 2.09 eV; (0/−1) at 6.24 eV.", "At a charge of +2, with three unpaired electrons and 91% of the atoms' spin on one Mn, it has 6 O at 1.91 to 1.97 Å, where Mg had 6 O at 2.03 to 2.10 Å. At a charge of +1, with four unpaired electrons and 95% of the atoms' spin on one Mn, it has 6 O at 1.96 to 2.13 Å, where Mg had 6 O at 2.03 to 2.10 Å. At a charge of 0, with five unpaired electrons and 97% of the atoms' spin on one Mn, it has 6 O at 2.12 to 2.19 Å, where Mg had 6 O at 2.03 to 2.10 Å. At a charge of −1, with four unpaired electrons and 87% of the atoms' spin on one Mn, it has 6 O at 2.00 to 2.24 Å, where Mg had 6 O at 2.03 to 2.10 Å.", "At a charge of +3 and +2 at least one starting structure didn't settle, or rearranged the whole cell, and is left out. Where Mn has a partly filled d or f shell, its levels are less sure, since its structures and spins come from semilocal functionals, and a hybrid too can misplace such a shell. That near the valence-band top, and at so high a charge, (+2/+1) may not lie in the gap at all, given the error of the correction for the cell's size."]}, "run_times": {"this_property": ["Our DFT code, r²SCAN single point (20 atoms, 54 k-points): 12 s on 4 vCPUs (AMD EPYC).", "Our DFT code, HSE06 single point with band energies (20 atoms, 3×3×3 k-mesh, bands at 4 k-points): 36 s on 16 vCPUs (AMD EPYC).", "Our DFT code, r²SCAN single point with band energies (20 atoms, 100 k-points, bands at 4 k-points): 14 s on 4 vCPUs (AMD EPYC).", "Our DFT code, r²SCAN DFPT Γ-point phonons, permittivity and Born charges with their ground state (20 atoms, 54 k-points, further k-points of its own for the field's response): 31 s on 16 vCPUs (AMD EPYC).", "pydefect, finite-size charge corrections, 31 runs: 2 to 4 s each on 4 vCPUs, summing to 77 s.", "Its runs, timed or not, include those on the perfect crystal, and the semilocal search for the defect's structures."]}}